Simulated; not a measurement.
{"formula": "AgTa3O8", "space_group": "P2_1/c", "property": "spin–orbit splittings at the band edges", "method": {"name": "r²SCAN with spin–orbit coupling", "program": "dft", "known_error": "In our tests on 11 semiconductors with no atom heavier than tellurium, r²SCAN's split-off energies were typically 5% under the measured ones (in Carrier and Wei, arXiv:cond-mat/0403409), while its gaps are usually too narrow, and its spin splittings have had only one test against measurement (Sakano et al., arXiv:1205.3005)."}, "notes": ["The bands, and so the gap, were made self-consistent with spin–orbit coupling, with no atom moved.", "The crystal has an inversion, which with time reversal keeps every level twofold, so no band's spins are split.", "Coordinates of k are in the reciprocal axes of the conventional cell.", "The remaining notes are on the crystal's structure and ground state.", "r²SCAN puts Cu's and Ag's filled d levels too high, so such a compound's gap is typically 0.8 to 1.5 eV too narrow, and can close."], "values": {"r²SCAN_gap_without_the_coupling_eV": 2.62, "r²SCAN_gap_with_the_coupling_eV": 2.52, "valence_top_at": "zone-boundary point k = (0.5, 0.5, −0.5)", "conduction_bottom_at": "near k = (0.5, 0.15, −0.5)", "valence_spin_splitting_meV": 0, "valence_spin_splitting_coefficient_α_eV_Å": 0, "conduction_spin_splitting_meV": 0, "conduction_spin_splitting_coefficient_α_eV_Å": 0}, "structure": {"cell": {"a": 7.689, "b": 5.195, "c": 15.689, "beta": 107.27}, "sites": [["Ag", "4e", 0.2252, 0.2387, 0.0762], ["Ta", "4e", 0.0031, 0.7325, 0.1656], ["Ta", "4e", 0.2603, 0.736, 0.4174], ["Ta", "4e", 0.4937, 0.7393, 0.1666], ["O", "4e", 0.0264, 0.5401, 0.4022], ["O", "4e", 0.0768, 0.5955, 0.7818], ["O", "4e", 0.1445, 0.0411, 0.4415], ["O", "4e", 0.2299, 0.642, 0.1571], ["O", "4e", 0.2867, 0.0896, 0.8437], ["O", "4e", 0.3697, 0.6437, 0.5355], ["O", "4e", 0.435, 0.0603, 0.2235], ["O", "4e", 0.4508, 0.5781, 0.8901]], "relaxed_in": "r²SCAN", "starting_structure": "a calculated one from the Alexandria database"}, "ground_state": {"method": "r²SCAN", "program": "dft", "energy_above_hull_meV_per_atom": 14, "magnetic_order": "none"}, "notes_on_the_results": {"notes": ["Without the coupling, neither edge is a threefold level that lies clear of the other bands, so no split-off energy is given."]}, "run_times": {"this_property": ["r²SCAN+SOC single point with band energies (48 atoms, 18 k-points, with a search for the band edges over many further k-points): 73 s on 16 vCPUs (Intel Xeon)."]}}